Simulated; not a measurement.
{"property": "core-level binding energies and their shifts (XPS)", "surface": "bare NiAl(110)", "species": "EtSH (ethanethiol), adsorbed whole. Its S is bonded to 1 Ni of the surface.", "structure_from": "r²SCAN+rVV10 in our DFT code relaxed it, after a search with a learned potential. It's the lowest structure found in which the adsorbate stays whole, and its reactions, which may lead lower, weren't searched for. In that functional it lies at -0.82 eV from the clean slab and the free adsorbate.", "series": ["Core levels after adsorption of H2S and the thiols, RSH, on bare NiAl(110), changing the group R", "Core levels after adsorption of ethyl compounds, EtX, on bare NiAl(110), changing the head group X", "Core levels after adsorption of EtSH on bare silicides and aluminides, changing the compound"], "slab": "The slab was cut from the bulk crystal, with 4 atomic layers. The lowest 2 are held at the bulk's places. Here its cell has 32 Ni, 32 Al, 2 C, S and 6 H in all, on 0.92 nm², which makes 1.08 of the added species per nm².", "definition": "A binding energy is the energy that takes one electron out of that atom's core shell, with the other electrons relaxed and the nuclei held, as in the main line of an X-ray photoelectron spectrum (XPS). It counts from the Fermi level. For a shift from a gas, the clean face's work function is added. A shift is this line less the other, so that a positive one is a higher binding energy. Its initial-state part is the change in the depth of the shell's Kohn–Sham level without a hole, and its final-state part is the rest, which is negative where the hole is better screened. Satellites, multiplets and vibrations are left out.", "method": "Plane-wave PAW DFT in VASP 6.6.1, in r²SCAN, RPBE and PBEsol, all on that one structure, with a cutoff of 450 eV, real-space projectors, Gaussian smearing of 0.15 eV, a Γ-centred 3×3 mesh, and the Coulomb kernel cut off across the vacuum. The PAW files are Ni, Al_GW, C, S_GW and H. Each energy is the difference of two self-consistent total energies, with and without the hole (ΔSCF). The hole is spherical and has no spin, and the rest of the core is frozen. The runs have no spin. The electron goes to the Fermi level. Our own classical correction, for a charge and its mirror image with the calculated dipole, takes out the repulsion of the hole's periodic images. Charges are Bader's, from critic2, and count the hole's own. They're only a rough guide to a shift, since a hole makes its atom's basin swell, and the border between two atoms of one element moves easily. So a species' gain of Bader electrons overstates what the hole draws from the slab, most of all where its atom is bonded to the surface. A bond here is a distance within about 0.4 Å of the sum of two covalent radii.", "scale": "The calculation gives only differences, so each functional is made to match one measured line of each element, which no shift depends on: S 2p3/2 at 170.2 eV in H2S gas (as given by Jolly, 1980); C 1s at 290.84 eV in CH4 gas (as given by Wang and Chong, 2025); Ni 2p3/2 at 852.8 eV from the Fermi level in NiAl (as given by Hsu et al., 1988); Al 2p3/2 at 72.7 eV from the Fermi level in aluminium (as given by Preobrajenski et al., 2021).", "known_errors": "Our lab check was on faces of metals, clean and with atoms or small molecules. r²SCAN missed 19 measured shifts of the substrate's own top atoms by 0.07 eV on average, or 20% of their mean size (RPBE by 0.06 eV and PBEsol by 0.06 eV), and by 0.1 at most, and had the right sign in 15 of the 15 of 0.2 eV or more. It missed 34 binding energies by 0.20 eV on average, or 0.05% (RPBE by 0.26 eV and PBEsol by 0.27 eV), and by 0.7 at most. In a change of those from one species or surface to another it missed by 0.29 eV, or 23% of the changes' mean size. That met our own marks. It had no case like this one, with such a species on this sort of substrate, so these values' errors may be larger. The scale of Al is set in a metallic crystal, and carries over to other materials less well. On such scales r²SCAN's binding energies of gases were off from measurements by -0.1 to +0.1 eV for Sn, -1.2 to -0.3 eV for Ti, -1.1 to -0.3 eV for Cr, +0.3 to +0.4 eV for Fe and +0.2 to +0.9 eV for Co (at most 0.3%), and no other element was tested. A distance between such a line and another element's has that error too, and shifts between like compounds should be surer. On the molecules by which we chose the PAW files, r²SCAN's shifts differed on average from those of all-electron PySCF, whose whole core relaxes, by 0.29 eV for S (6%; 6 molecules; 0.05 eV in the final-state part alone), 0.05 eV for C (1%; 10 molecules; 0.03 eV in the final-state part alone), 0.08 eV for Ni (8%; 3 molecules; 0.23 eV in the final-state part alone) and 0.15 eV for Al (6%; 6 molecules; 0.09 eV in the final-state part alone). In tests on Al, Cu or Ru, a line moved by 0.02 eV on average and 0.07 at most with the holes twice as far apart, at the same coverage (6 holes, in PBEsol); by 0.01 eV on average and 0.02 at most with a finer k-mesh (6 holes, in PBEsol); by 0.04 eV on average and 0.14 at most with a cutoff of 600 eV and exact projectors (6 holes, in r²SCAN). At the top of a tall species the holes' distance moved one by 0.11 eV. No thicker slab of a metal was tested. No shift of a surface species from a free molecule was checked against measurements, and such a one also has the error of the face's vacuum level. The lines are for this coverage, and include the field of the species in the other cells. In three PBEsol tests outside metals, a quarter of the coverage moved a line by 0.14 to 0.37 eV, or 14 to 27% of the species' change to the vacuum level. A line also depends on its structure: bonds 0.02 Å shorter moved one molecule's Hf 4f by 0.22 eV.", "substrate": {"about": "Its own lines are of a hole in a supercell of 128 atoms of the bulk crystal, at the slab's calculated lattice. The scales' crystals have lattices of their own, so even a pure metal's line can differ a little from the one that sets its scale.", "binding_energy_eV": {"Ni 2p3/2": {"r²SCAN": 852.87, "RPBE": 852.87, "PBEsol": 852.87}, "Al 2p3/2": {"r²SCAN": 72.42, "RPBE": 72.48, "PBEsol": 72.46}}, "clean_face's_work_function_eV": {"r²SCAN": 4.83, "RPBE": 4.62, "PBEsol": 4.81}, "work_function_with_the_species_in_r²SCAN_eV": 3.77}, "lines": [{"line": "S 2p3/2", "atom": "S1", "which_is": "S in EtSH, bonded to H and C, and to Ni of the surface", "atoms_like_it_with_itself": 1, "bond_lengths_ang": {"H": [1.35], "C": [1.83], "surface Ni": [2.23]}, "height_over_the_clean_face's_outermost_heavy_atom_ang": 2.3, "binding_energy_eV": {"r²SCAN": 163.69, "RPBE": 163.67, "PBEsol": 163.67}, "shifts": [{"from": "free EtSH's S bonded to H and C", "eV": {"r²SCAN": -0.66, "RPBE": -0.87, "PBEsol": -0.74}, "initial-state_part_in_r²SCAN_eV": 2.37, "final-state_part_in_r²SCAN_eV": -3.03}], "in_r²SCAN": {"bader_charge_without_and_with_the_hole_e": [-0.01, -0.15], "species'_gain_of_bader_electrons_with_the_hole": 0.63, "correction_for_the_hole's_images_already_included_eV": -0.03}}, {"line": "C 1s", "atom": "C2", "which_is": "C in EtSH, bonded to 2 H, C and S", "atoms_like_it_with_itself": 1, "bond_lengths_ang": {"H": [1.09, 1.09], "C": [1.51], "S": [1.83]}, "height_over_the_clean_face's_outermost_heavy_atom_ang": 3.2, "binding_energy_eV": {"r²SCAN": 285.36, "RPBE": 285.32, "PBEsol": 285.34}, "shifts": [{"from": "free EtSH's C bonded to 2 H, C and S", "eV": {"r²SCAN": -1.36, "RPBE": -1.53, "PBEsol": -1.43}, "initial-state_part_in_r²SCAN_eV": 1.22, "final-state_part_in_r²SCAN_eV": -2.58}], "in_r²SCAN": {"bader_charge_without_and_with_the_hole_e": [-0.1, -1.08], "species'_gain_of_bader_electrons_with_the_hole": 0.59, "correction_for_the_hole's_images_already_included_eV": -0.08}}, {"line": "C 1s", "atom": "C3", "which_is": "C in EtSH, bonded to 3 H and C", "atoms_like_it_with_itself": 1, "bond_lengths_ang": {"H": [1.09, 1.09, 1.09], "C": [1.51]}, "height_over_the_clean_face's_outermost_heavy_atom_ang": 4.7, "doubt": "With a hole in every cell the work function is under 2 eV, so the species probably draws too many electrons. In one such test, putting the holes twice as far apart cut those by 30%, and the line by 0.11 eV. The hole draws much of an electron from the slab, although it lies over 4 Å above the surface. That state may be weak in a spectrum, whose main line would then lie higher.", "binding_energy_eV": {"r²SCAN": 285.92, "RPBE": 285.85, "PBEsol": 285.84}, "shifts": [{"from": "free EtSH's C bonded to 3 H and C", "eV": {"r²SCAN": -0.15, "RPBE": -0.39, "PBEsol": -0.27}, "initial-state_part_in_r²SCAN_eV": 1.26, "final-state_part_in_r²SCAN_eV": -1.41}], "in_r²SCAN": {"bader_charge_without_and_with_the_hole_e": [0.04, -1.12], "species'_gain_of_bader_electrons_with_the_hole": 0.57, "correction_for_the_hole's_images_already_included_eV": -0.19}}, {"line": "Ni 2p3/2", "atom": "Ni4", "which_is": "surface Ni bonded to 6 Al and 4 Ni, and to S of the species", "atoms_like_it_with_itself": 1, "bond_lengths_ang": {"Al": [2.5, 2.5, 2.53, 2.53, 2.53, 2.54], "Ni": [2.9, 2.91, 2.93, 2.95], "species S": [2.23]}, "height_over_the_clean_face's_outermost_heavy_atom_ang": 0.0, "binding_energy_eV": {"r²SCAN": 852.83, "RPBE": 852.81, "PBEsol": 852.81}, "shifts": [{"from": "the substrate's own line", "eV": {"r²SCAN": -0.04, "RPBE": -0.06, "PBEsol": -0.07}, "initial-state_part_in_r²SCAN_eV": 0.09, "final-state_part_in_r²SCAN_eV": -0.13}], "in_r²SCAN": {"bader_charge_without_and_with_the_hole_e": [-1.22, -0.48], "correction_for_the_hole's_images_already_included_eV": 0.0}}], "agreement_of_the_functionals": {"shifts_whose_sign_they_agree_on": 3, "shifts_whose_sign_they_disagree_on": 0, "other_shifts_within_0.1_eV_of_zero_in_one_or_more": 1, "their_mean_span": "0.16 eV, or 29% of the shifts' mean size"}, "clean_face's_top_atoms'_binding_energies_in_r²SCAN_eV": ["Ni bonded to 6 Al and 4 Ni, 0.2 Å deep: 852.50", "Ni bonded to 8 Al and 6 Ni, 2.1 Å deep: 852.83"], "structure": {"about": "In Å, with z along the outward normal. The atoms with lines are numbered, and the rest of the species and the slab's nearest atoms follow.", "cell_ang": [[11.43, 0.0, 0.0], [-5.715, 8.082, 0.0], [0.0, 0.0, 22.0]], "atoms": ["S1 0.00 0.00 0.00", "C2 -1.33 -0.90 0.89", "C3 -1.17 -0.79 2.40", "Ni4 -0.14 -0.12 -2.22", "H -1.99 -1.32 2.89", "H -0.23 -1.26 2.73", "H -1.17 0.24 2.72", "H -1.33 -1.93 0.54", "H -2.24 -0.43 0.53", "H 1.02 -0.79 0.41", "Al -1.61 -2.15 -2.34", "Al 1.32 -2.15 -2.33", "Al 1.26 -0.10 -4.33", "Al -1.55 -0.10 -4.32", "Al 1.32 1.95 -2.32", "Al -1.62 1.94 -2.31", "Ni 2.75 -0.10 -2.47", "Ni -3.04 -0.11 -2.46", "Ni -0.14 -2.11 -4.37", "Ni -0.15 1.91 -4.36"]}, "run_times": ["the ground state of a slab in VASP, in PBEsol and then RPBE and then r²SCAN (73 atoms): 1,315 s on 16 vCPUs (AMD EPYC).", "a core hole of a slab in VASP, in PBEsol and then RPBE and then r²SCAN, 4 runs (73 atoms): 753 to 1,320 s each on 16 vCPUs (AMD EPYC, Intel Xeon)."]}